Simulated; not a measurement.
{"formula": "ScHfIrGa", "space_group": "P4mm", "property": "orbital make-up of the electronic states", "method": {"name": "r²SCAN, with Löwdin's projections of the states", "program": "our DFT code", "known_error": "In our tests on 61 crystals, our DFT code and VASP agreed within 0.05 eV on a centre and 1 point on a share nine times in ten, but another choice of orbitals often changes a share by 10 to 60% of itself, and typically moves a centre by 0.1 eV, or by 0.3 for an early metal's d and 0.7 for a metal's p."}, "notes": ["Our DFT code projects the states on free atoms' orbitals, made orthogonal by Löwdin's method, and our own script averages over energy, so counts and shares are approximate.", "A shell's centre is the mean energy of the middle 80% of its filled states, over all its element's atoms, and its marks are the means around their 10% and 90% points. Its count includes its share of the bonds, so a formally empty shell has one too.", "Energies are from the Fermi level, and states are counted down to −12 eV, or −17 for Sc 3d, Hf 5d, Ga 4s and Ga 4p. A shell may have gaps between its marks, so its centre is a mean and needn't be a level. Weight in a distant band can pull a mark far out, and the centre too.", "Densities of states are of both spins, and are converged to about 5%, except beside narrow peaks and in dips. Those at the Fermi level are averaged over about 0.1 eV, so beside a steep edge they take in its tail.", "The rest of the states lies in shells that aren't named, such as most elements' outer s, or in no orbital, as between the atoms. Most metals' empty p shells aren't projected on, so their neighbours' counts and shares take in part of that weight.", "The d shell of Sc is wide enough to take in part of the neighbours' states, so its weight in the filled states and at the Fermi level can be too high.", "These states are calculated without spin–orbit coupling, which would split Hf 5d and Ir 5d."], "values": {"filled_shells": {"Sc 3d": {"electrons_per_atom": 1.9, "centre_eV": -2.7, "lower_mark_eV": -5.5, "upper_mark_eV": -0.5}, "Hf 5d": {"electrons_per_atom": 3.0, "centre_eV": -3.24, "lower_mark_eV": -6.1, "upper_mark_eV": -0.7}, "Ir 5d": {"electrons_per_atom": 8.0, "centre_eV": -3.41, "lower_mark_eV": -4.8, "upper_mark_eV": -1.5}, "Ga 4s": {"electrons_per_atom": 1.2, "centre_eV": -7.18, "lower_mark_eV": -9.2, "upper_mark_eV": -3.2}, "Ga 4p": {"electrons_per_atom": 2.4, "centre_eV": -3.2, "lower_mark_eV": -6.7, "upper_mark_eV": -1.2}}, "states_at_the_fermi_level_per_eV_per_atom": 0.48, "mean_states_per_eV_per_atom_in_ranges_from_the_fermi_level": {"−1.5 to 0 eV": 0.41, "−0.3 to 0 eV": 0.46, "0 to 0.3 eV": 0.56, "0 to 1.5 eV": 0.96}, "shares_at_the_fermi_level_percent": {"Ir 5d": 28, "Hf 5d": 27, "Sc 3d": 27, "Ga 4p": 7, "Ga 4s": 3, "the rest": 9}, "states_at_the_fermi_level_per_eV_per_atom_of_its_element": {"Sc 3d": 0.51, "Hf 5d": 0.52, "Ir 5d": 0.53, "Ga 4s": 0.049, "Ga 4p": 0.13}}, "structure": {"cell": {"a": 3.331, "c": 6.412}, "sites": [["Sc", "1a", 0, 0, 0], ["Hf", "1a", 0, 0, 0.4828], ["Ir", "1b", 0.5, 0.5, 0.2531], ["Ga", "1b", 0.5, 0.5, 0.7421]], "relaxed_in": "r²SCAN", "starting_structure": "a calculated one from the Alexandria database"}, "ground_state": {"method": "r²SCAN", "program": "our DFT code", "energy_above_hull_meV_per_atom": 101, "magnetic_order": "none"}, "notes_on_the_results": {"notes": ["Within 1.5 eV of the Fermi level the density of states, per eV and atom and averaged over about 0.1 eV, is highest (1.35) at +0.70 eV. Within 1.5 eV of the Fermi level it is lowest (0.28) at −1.00 eV."]}, "run_times": {"this_property": ["Our DFT code, r²SCAN single point with density of states (4 atoms, 726 k-points, 4,000-point k-mesh for the density of states): 43 s on 4 vCPUs (AMD EPYC)."]}}